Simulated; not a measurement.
{"formula": "Ca3Mn2CmO8", "space_group": "P4mm", "property": "magnetic ordering temperature, exchange couplings and magnons", "method": {"name": "r²SCAN linear response, with a classical Monte Carlo", "program": "The DFT code and UppASD 6.0.2", "known_error": "For each of ten metals of 3d elements in our tests, it gave too high an ordering temperature, by a factor of up to two, and for SrFeO₃ by four."}, "notes": ["These values belong to the calculated collinear order, which may well not be the real one, and another order would have others.", "The spins are turned slightly, with all the electrons free to relax, and the energy is mapped on E = −Σ J e·e over pairs of unit vectors, so a positive J favours parallel spins.", "The response is on a k-mesh of 486 points, with 152 empty bands and a smearing of 0.1 eV.", "The response leaves out the U with which the crystal was relaxed.", "The Curie–Weiss temperature is much rougher than an ordering temperature, and can have the wrong sign where couplings compete.", "An element's sites are numbered as they come in the structure.", "The remaining notes are on the crystal's structure and ground state.", "Nearly all the compounds of Cm from which the hull is built are copies of like elements' compounds, so a missing competing phase is likelier than usual.", "r²SCAN+U can choose the wrong magnetic order, or give one to a crystal that really has none."], "caution": "Some of these results are doubtful; see the notes after them.", "structure": {"cell": {"a": 3.795, "c": 11.766}, "sites": [["Ca", "1a", 0, 0, 0], ["Ca", "1a", 0, 0, 0.2754], ["Ca", "1b", 0.5, 0.5, 0.4851], ["Mn", "1a", 0, 0, 0.6297], ["Mn", "1b", 0.5, 0.5, 0.1367], ["Cm", "1b", 0.5, 0.5, 0.7783], ["O", "1a", 0, 0, 0.4692], ["O", "1a", 0, 0, 0.8027], ["O", "1b", 0.5, 0.5, 0.2985], ["O", "1b", 0.5, 0.5, 0.9666], ["O", "2c", 0.5, 0, 0.1336], ["O", "2c", 0.5, 0, 0.6389]], "relaxed_in": "r²SCAN+U (U = 1.7 eV on Mn)", "starting_structure": "a guess, made by putting other elements into another crystal's structure, with its cell estimated from like compounds, by learned potentials and a fit to DFT's volumes"}, "values": {"curie_temperature_K": null}, "ground_state": {"method": "r²SCAN+U", "program": "dft", "energy_above_hull_meV_per_atom": 27, "magnetic_order": "ferrimagnetic", "kind_of_order_is_decided_in_this_method": false}, "notes_on_the_results": {"notes": ["Because of the f moments of Cm, none of the figures below is given as a value.", "An oxide or a halide without a gap is often a false metal, whose couplings can be far from the real crystal's.", "In this calculation it is a metal. Its spins are Mn1 3.55, Mn2 3.41 and Cm 6.98 μB, with what they induce around them. Spin–orbit coupling is left out, and the functional describes the f moments of Cm badly, so what follows may be far from the truth.", "The chief couplings in meV, each with the first atom's number of such neighbours and how their spins lie: Mn1–Cm −5.0 (4 at 3.20 Å, opposed); Mn1–Mn1 +28.2 (4 at 3.80 Å, parallel); Mn2–Mn2 +12.6 (4 at 3.80 Å, parallel), +7.4 (4 at 7.59 Å, parallel); Cm–Cm −1.8 (4 at 3.80 Å, parallel); Mn2–Cm −5.0 (1 at 4.22 Å, opposed); Mn1–Mn2 +0.08 (4 at 6.39 Å, parallel). They are chosen by strength, number and nearness, and the strongest left out is Mn1–Mn1 +5.1 (4 at 7.59 Å, parallel).", "All of one atom's couplings add up to: Mn1 +152, Mn2 +85.7, Cm +18.2 meV. In such a sum each counts as positive where it favours this order. The model fades them out between 7 and 14 Å, and each sum is of the faded ones, though the chief couplings are given whole. In the model, parallel spins lie 17 meV per spin above this order, with the structure held.", "In the model this order is stable against every small turn, so no spiral, canting or other order lies lower.", "In a classical Monte Carlo (UppASD) it orders at 273 K, against 516 K in mean field. Near its ordering temperature its more weakly coupled spins have lost most of their order, which loosens the ties among the rest. So that temperature is from a second Monte Carlo, on a larger sample that is shaped for the stiffness left there. It is only an estimate, and may be the temperature at which the order spreads across one of that sample's layers. In one direction its order has next to no stiffness, since its layers or chains are hardly coupled or since couplings cancel, and a lone layer or chain of such spins never quite orders. So the Monte Carlo's figure is only an estimate: the temperature at which the order spreads across the finite sample that was simulated, or across one of its layers. Whether and where the real crystal orders would depend on its anisotropy and on quantum fluctuations, which are left out. The Curie–Weiss temperature is +54 K.", "Magnons, by UppASD's linear spin-wave theory without anisotropy: their band is 138 meV wide, and long waves travel at 6.7 km/s in the fastest direction and 1.3 in the slowest. The higher magnons would be broadened by the electrons' spin flips.", "The remaining notes are on the crystal's structure and ground state.", "The magnetic order is undecided, since the lowest states are too close to rank with confidence.", "The Mn ions lie on a symmetry axis and, by a rough count from the net moment, may have their d level partly filled, and no run started from a Jahn–Teller distortion that alternates from ion to ion. So r²SCAN+U could have missed a gap that needs such a distortion, or an order of the orbitals or charges.", "The crystal comes out as a metal with its U, which suits insulators: a U favours moments, and an order of charges or orbitals that would open a gap can be missed."]}, "run_times": {"this_property": ["r²SCAN single point (14 atoms, 100 k-points, spin-polarised, light settings): 54 s on 4 vCPUs (Intel Xeon).", "r²SCAN single point with exchange couplings (14 atoms, 486 k-points, spin-polarised): 32 min on 16 vCPUs (Intel Xeon).", "UppASD, classical Heisenberg Monte Carlo temperature scan with the model's ground state and spin waves (3 spins and 295 couplings per cell, supercells of some thousands of spins): 23 s on 16 vCPUs (Intel Xeon).", "UppASD, classical Heisenberg Monte Carlo temperature scan on a larger sample (a supercell of some tens of thousands of spins): 75 s on 16 vCPUs (Intel Xeon).", "Together these used 9.0 vCPU-hours."]}}